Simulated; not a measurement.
{"formula": "Bi3Se4", "space_group": "R-3m", "property": "orbital make-up of the electronic states", "method": {"name": "r²SCAN+rVV10, with Löwdin's projections of the states", "program": "our DFT code", "known_error": "In our tests on 61 crystals, our DFT code and VASP agreed within 0.05 eV on a centre and 1 point on a share nine times in ten, but another choice of orbitals often changes a share by 10 to 60% of itself, and typically moves a centre by 0.1 eV, or by 0.3 for an early metal's d and 0.7 for a metal's p."}, "notes": ["Our DFT code projects the states on free atoms' orbitals, made orthogonal by Löwdin's method, and our own script averages over energy, so counts and shares are approximate.", "A shell's centre is the mean energy of the middle 80% of its filled states, over all its element's atoms, and its marks are the means around their 10% and 90% points. Its count includes its share of the bonds, so a formally empty shell has one too.", "Energies are from the Fermi level, and states are counted down to −17 eV. A shell may have gaps between its marks, so its centre is a mean and needn't be a level. Weight in a distant band can pull a mark far out, and the centre too.", "Densities of states are of both spins, and are converged to about 5%, except beside narrow peaks and in dips. Those at the Fermi level are averaged over about 0.1 eV, so beside a steep edge they take in its tail.", "The rest of the states lies in shells that aren't named, such as most elements' outer s, or in no orbital, as between the atoms.", "These states are calculated without spin–orbit coupling, which would split Bi 6p and Se 4p."], "structure": {"cell": {"a": 4.324, "c": 37.704}, "sites": [["Bi", "3a", 0, 0, 0], ["Bi", "6c", 0, 0, 0.4281], ["Se", "6c", 0, 0, 0.1313], ["Se", "6c", 0, 0, 0.2905]], "relaxed_in": "r²SCAN+rVV10", "starting_structure": "a calculated one from the Materials Project"}, "values": {"filled_shells": {"Bi 6s": {"electrons_per_atom": 2.0, "centre_eV": -11.52, "lower_mark_eV": -14.6, "upper_mark_eV": -5.5}, "Bi 6p": {"electrons_per_atom": 2.4, "centre_eV": null, "lower_mark_eV": null, "upper_mark_eV": -1.5}, "Se 4p": {"electrons_per_atom": 4.5, "centre_eV": -3.67, "lower_mark_eV": -6.4, "upper_mark_eV": -2.0}}, "states_at_the_fermi_level_per_eV_per_atom": 0.37, "mean_states_per_eV_per_atom_in_ranges_from_the_fermi_level": {"−1.5 to 0 eV": 0.1, "−0.3 to 0 eV": 0.3, "0 to 0.3 eV": 0.4, "0 to 1.5 eV": 0.61}, "shares_at_the_fermi_level_percent": {"Bi 6p": 65, "Se 4p": 23, "Bi 6s": 1, "the rest": 11}, "states_at_the_fermi_level_per_eV_per_atom_of_its_element": {"Bi 6s": 0.011, "Bi 6p": 0.57, "Se 4p": 0.15}}, "ground_state": {"method": "r²SCAN+rVV10", "program": "our DFT code", "energy_above_hull_meV_per_atom": 76, "magnetic_order": "none"}, "notes_on_the_results": {"notes": ["Part of Bi 6p lies far down, among the s bands, which pull its lower mark down to −11.1 eV, and can pull its centre too, which comes out at −4.64 eV, so neither is given as a value.", "Within 1.5 eV of the Fermi level the density of states, per eV and atom and averaged over about 0.1 eV, is highest (0.77) at +1.25 eV. Within 1.5 eV of the Fermi level it is lowest (0.006) at −1.20 eV."]}, "run_times": {"this_property": ["Our DFT code, r²SCAN+rVV10 single point with density of states (7 atoms, 10×10×10 k-mesh, 18×18×18 k-mesh for the density of states): 37 s on 16 vCPUs (AMD EPYC)."]}}